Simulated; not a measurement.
{"formula": "Li3V(HPO4)(PO4)(OH)", "space_group": "C2/m", "property": "refractive index and optical absorption", "method": {"name": "r²SCAN+U by independent particles, moved to HSE06's gap, without excitons, local fields, phonons or spin–orbit coupling", "program": "dft", "known_error": "We have no test on magnets, and in our tests on 54 other crystals with direct gaps over 1.2 eV, it missed the refractive index measured below the gap by 3% on average."}, "notes": ["In a magnet one shift for all transitions is crude, and those within an ion's own shell, which colour many such crystals, are missing.", "The onsets share the error of HSE06's gap. In our tests on seven magnetic oxides of Ti or V, HSE06's gap was 0.9 to 2.2 eV wider than the measured one.", "Coordinates of k are in the reciprocal axes of the conventional cell.", "The remaining notes are on the crystal's structure and ground state.", "In our tests on oxides, the gap in r²SCAN with a U missed measured ones by 0.5 eV on average, and was about as often too wide as too narrow.", "r²SCAN+U can choose the wrong magnetic order, or give one to a crystal that really has none."], "caution": "Some of these results are doubtful; see the notes after them.", "structure": {"cell": {"a": 14.339, "b": 7.128, "c": 6.667, "beta": 94.2}, "sites": [["Li", "4e", 0.25, 0.25, 0], ["Li", "4h", 0, 0.2313, 0.5], ["Li", "4i", 0.3776, 0, 0.8001], ["V", "4f", 0.25, 0.25, 0.5], ["H", "4i", 0.0518, 0, 0.8616], ["H", "4i", 0.1926, 0, 0.7269], ["P", "4i", 0.1224, 0, 0.1869], ["P", "4i", 0.3949, 0, 0.2657], ["O", "4i", 0.0292, 0, 0.2823], ["O", "4i", 0.114, 0, 0.95], ["O", "4i", 0.2402, 0, 0.6307], ["O", "4i", 0.3365, 0, 0.0633], ["O", "4i", 0.4997, 0, 0.2566], ["O", "8j", 0.1303, 0.322, 0.6108], ["O", "8j", 0.1786, 0.1786, 0.2393]], "relaxed_in": "r²SCAN+U (U = 1 eV on V)", "starting_structure": "a calculated one from the Materials Project"}, "values": {"refractive_index_at_long_wavelengths": 1.63, "electronic_permittivity": 2.67, "refractive_index_at_589_nm": 1.65, "refractive_index_at_589_nm_by_polarisation": {"at 25° from c": 1.63, "along b": 1.65, "at 21° from a": 1.67}, "birefringence_at_long_wavelengths": 0.035, "birefringence_at_589_nm": 0.039, "abbe_number": 47, "onset_of_direct_absorption_at_1_per_μm_eV": 3.49, "onset_above_band_gap_eV": 0.04, "onset_of_direct_absorption_at_10_per_μm_eV": 5.18, "direct_absorption_at_589_nm_per_μm": 0, "efficiency_of_an_ideal_solar_cell_0.5_μm_thick_by_direct_absorption_percent": 0.8}, "ground_state": {"method": "r²SCAN+U", "program": "dft", "energy_above_hull_meV_per_atom": 35, "magnetic_order": "ferromagnetic", "kind_of_order_is_decided_in_this_method": false}, "notes_on_the_results": {"notes": ["Every transition is moved up by 1.67 eV, which makes the least direct gap 3.47 eV, as in HSE06. That is also its band gap, to within 0.02 eV.", "The transition across r²SCAN+U's least direct gap, at a point near k = (1, 0.25, −0.5), is forbidden or nearly so: its Kane energy 2|p|²/m is under 0.01 eV. No transition at that point up to 3.0 eV higher has a mean Kane energy of 1 eV.", "Some polarisation reaches 1 per μm at 3.48 eV, but from 3.71 to 5.07 eV none does, and only at 5.20 eV do they all. The first polarisation lies along b and the last at 29° from c, 90° apart. In between, the strongest absorption falls back to 0.00 per μm, at 4.19 eV.", "Up to 10 eV, the mean ε₂, smoothed by 0.1 eV, has 6 peaks, of which the lowest in energy and the most prominent are 0.57 at 5.3 eV, 0.69 at 6.5 eV, 0.92 at 7.7 eV and 1.8 at 9.7 eV.", "A weaker band lies below the main absorption, and the onset at 1 per μm may be either's.", "The remaining notes are on the crystal's structure and ground state.", "The magnetic order is undecided, since the lowest states are too close to rank with confidence."]}, "run_times": {"this_property": ["HSE06 single point with band energies (34 atoms, 24 k-points, bands at 8 k-points, spin-polarised): 98 s on 16 vCPUs (Intel Xeon).", "r²SCAN+U single point with independent-particle optics (34 atoms, 192 k-points, 183 bands, k·p interpolation between the k-points, spin-polarised): 5.5 min on 16 vCPUs (Intel Xeon).", "r²SCAN+U single point with independent-particle optics (34 atoms, 192 k-points, 1 k-point for the optics, 55 empty bands, spin-polarised): 2.1 min on 16 vCPUs (Intel Xeon).", "Together these used 2.5 vCPU-hours."]}}